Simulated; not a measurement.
{"formula": "V2O(PO4)", "space_group": "I4_1/amd", "property": "magnetic ordering temperature, exchange couplings and magnons", "method": {"name": "r²SCAN linear response, with a classical Monte Carlo", "program": "The DFT code and UppASD 6.0.2", "known_error": "For each of ten metals of 3d elements in our tests, it gave too high an ordering temperature, by a factor of up to two, and for SrFeO₃ by four."}, "notes": ["These values belong to the calculated collinear order, which may well not be the real one, and another order would have others.", "The spins are turned slightly, with all the electrons free to relax, and the energy is mapped on E = −Σ J e·e over pairs of unit vectors, so a positive J favours parallel spins.", "The response is on a k-mesh of 512 points, with 172 empty bands and a smearing of 0.1 eV.", "The response leaves out the U with which the crystal was relaxed.", "The model leaves out anisotropy, which can hold a collinear order against a small gain.", "The Curie–Weiss temperature is much rougher than an ordering temperature, and can have the wrong sign where couplings compete.", "A coupling's neighbours are the number of such pairs that an atom of its first site has, on average.", "The remaining notes are on the crystal's structure and ground state.", "r²SCAN+U can choose the wrong magnetic order, or give one to a crystal that really has none."], "caution": "Some of these results are doubtful; see the notes after them.", "values": {"curie_temperature_K": null, "mean_field_temperature_K": null, "curie_weiss_temperature_K": 331, "model_keeps_the_order": false, "magnon_bandwidth_meV": null, "mean_spins_with_what_they_induce_μB": {"V": 2.49}, "chief_couplings": [{"pair": "V–V", "distance_Å": 2.7, "neighbours": 2, "J_meV": 48.5}, {"pair": "V–V", "distance_Å": 3.64, "neighbours": 4, "J_meV": 8.0}, {"pair": "V–V", "distance_Å": 5.27, "neighbours": 8, "J_meV": -2.6}, {"pair": "V–V", "distance_Å": 5.4, "neighbours": 2, "J_meV": -12.8}, {"pair": "V–V", "distance_Å": 5.4, "neighbours": 2, "J_meV": -0.9}, {"pair": "V–V", "distance_Å": 6.51, "neighbours": 4, "J_meV": 0.7}, {"pair": "V–V", "distance_Å": 7.27, "neighbours": 4, "J_meV": -0.7}, {"pair": "V–V", "distance_Å": 7.27, "neighbours": 4, "J_meV": 0.6}]}, "structure": {"origin_choice": 2, "cell": {"a": 5.402, "c": 12.373}, "sites": [["V", "8c", 0, 0, 0], ["P", "4b", 0, 0.25, 0.375], ["O", "4a", 0, 0.75, 0.125], ["O", "16h", 0, 0.0118, 0.3076]], "relaxed_in": "r²SCAN+U (U = 1 eV on V)", "starting_structure": "a calculated one from the Materials Project"}, "ground_state": {"method": "r²SCAN+U", "program": "dft", "energy_above_hull_meV_per_atom": 0, "magnetic_order": "ferromagnetic"}, "notes_on_the_results": {"notes": ["An oxide or a halide without a gap is often a false metal, whose couplings can be far from the real crystal's.", "In this calculation it is a metal.", "All of one atom's couplings add up to: V +85.6 meV. The model fades them out between 7 and 14 Å, and each sum is of the faded ones, though the chief couplings are given whole.", "Cooled in UppASD, the model ends in a spiral with a period of about 17 Å, 1.3 meV per spin below this order. That gain is 3.0% of the cooled state's energy. In that state the V–V pairs at 2.70 Å that are parallel in this order have a mean cosine of +0.75, and the V–V pairs at 5.40 Å that are parallel in this order have a mean cosine of +0.12.", "In a classical Monte Carlo (UppASD) the cooled state orders at 70 K, against 341 K in mean field. Since that state isn't the collinear order that was calculated, neither of its temperatures is given as a value. Couplings from small turns may not hold so far from the calculated order, so they suggest only that turning some spins would lower it.", "The remaining notes are on the crystal's structure and ground state.", "The crystal comes out as a metal with its U, which suits insulators: a U favours moments, and an order of charges or orbitals that would open a gap can be missed."]}, "run_times": {"this_property": ["r²SCAN single point (16 atoms, 75 k-points, spin-polarised, light settings): 11 s on 4 vCPUs (AMD EPYC).", "r²SCAN single point with exchange couplings (16 atoms, 512 k-points, spin-polarised): 15 min on 16 vCPUs (AMD EPYC).", "UppASD, classical Heisenberg Monte Carlo temperature scan with the model's ground state (4 spins and 520 couplings per cell, supercells of some thousands of spins): 37 s on 16 vCPUs (Intel Xeon).", "Together these used 4.3 vCPU-hours."]}}